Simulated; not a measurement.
{"formula": "Sr2PdGaN", "space_group": "P2_1/m", "property": "Bader charges", "method": {"name": "r²SCAN, with Bader's analysis of the density", "program": "our DFT code", "known_error": "In our tests on over 100 crystals, our DFT code's and VASP's mean charges of an element differed by 0.01 e in the median, and by about 0.3 e at most, in perchlorates, where our DFT code's match a calculation with all the electrons."}, "notes": ["A Bader charge is not an oxidation state: in a salt it's usually smaller, and in an alloy it also counts how the atoms share the space.", "Our own script averages the atoms' charges, and gives any maximum of the density on a bond between two like atoms of a non-metal or metalloid to those atoms.", "Electrons between the atoms, as in an electride, count as an atom's unless the density has a maximum there."], "values": {"mean_charges_e": {"Sr": 1.4, "Pd": -1.33, "Ga": 0.35, "N": -1.8}, "mean_basin_volumes_Å3": {"Sr": 20.0, "Pd": 35.9, "Ga": 19.5, "N": 19.4}}, "structure": {"cell": {"a": 6.89, "b": 4.016, "c": 8.807, "beta": 109.5}, "sites": [["Sr", "2e", 0.1805, 0.25, 0.3734], ["Sr", "2e", 0.2053, 0.25, 0.9665], ["Pd", "2e", 0.6817, 0.25, 0.308], ["Ga", "2e", 0.527, 0.25, 0.7433], ["N", "2e", 0.817, 0.25, 0.8331]], "relaxed_in": "r²SCAN", "starting_structure": "a calculated one from the Alexandria database"}, "ground_state": {"method": "r²SCAN", "program": "our DFT code", "energy_above_hull_meV_per_atom": 48, "magnetic_order": "none"}, "run_times": {"this_property": ["Our DFT code, r²SCAN single point with Bader charges (10 atoms, 384 k-points): 14 s on 16 vCPUs (AMD EPYC)."]}}